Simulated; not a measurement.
{"formula": "CsS2IO8", "space_group": "C2/m", "property": "relaxed structure and formation energy", "method": {"name": "r²SCAN", "program": "dft", "known_error": "On oxides and halides in our tests, it missed measured formation enthalpies by 0.07 eV per atom and volumes by 1% on average. Its competing phases and elements may have used any of our builds. Put on one zero, their energies agreed within 0.13 meV per atom in nine of ten, but about one magnetic run in fifty ended in another state."}, "notes": ["A learned potential took the relaxation's first steps, and DFT finished it. No distortion of lower symmetry was looked for, except any that an order of spins or orbitals brings, so the crystal may be unstable against one.", "The values with spin–orbit coupling rest on a further run, with no atom moved. All the others leave it out.", "The hull is built from a list of measured and predicted phases of these elements, in the same method. Most of those were relaxed by a learned potential and then loosely by DFT, which in a few left the potential's cell as it was.", "A label such as O1 counts that element's sites, in the structure's order.", "The formation energy is relative to bcc Cs, orthorhombic S₈, solid I₂ and O₂ molecules.", "Our list of phases has no other structure of this formula, so none was compared.", "The gap in r²SCAN is typically 20 to 30% too narrow, by our tests."], "values": {"formation_energy_eV_per_atom": -1.285, "energy_above_hull_meV_per_atom": 0, "cohesive_energy_eV_per_atom": 3.83, "band_gap_eV": 3.07, "gap_is_direct": false, "least_direct_gap_eV": 3.27, "density_g_per_cm3": 3.31, "volume_Å3_per_atom": 18.91, "magnetic_order": "none", "formation_energy_with_spin_orbit_eV_per_atom": -1.286, "band_gap_with_spin_orbit_eV": 3.03, "least_direct_gap_with_spin_orbit_eV": 3.26, "dimensions_of_bonding": 3, "is_polar": false, "nearest_neighbours_Å": {"S–O": 1.44, "I–O": 2.14, "Cs–O": 3.19}, "neighbours": {"Cs": "12 O at 3.19 to 3.47 Å", "S": "4 O (2 at 1.44 and 2 at 1.54 Å)", "I": "4 O at 2.14 Å [IO₄ square, angles 83 to 97°]", "O1": "1 S at 1.44 Å and 1 Cs at 3.19 Å", "O2": "1 S at 1.44 Å and 3 Cs (2 at 3.24 and 1 at 3.47 Å)", "O3": "1 S at 1.54 Å, 1 I at 2.14 Å (S–O–I 127°) and 1 Cs at 3.35 Å"}, "shortest_distances_of_other_pairs_Å": {"Cs–S": 3.84}, "lowest_mixture_of_other_formulas": [{"formula": "SI2O6", "space_group": "C2/c", "share_of_atoms": 0.375, "formation_energy_eV_per_atom": -0.665, "structure_is_from": "Alexandria"}, {"formula": "Cs2S5O16", "space_group": "P2_1", "share_of_atoms": 0.319, "formation_energy_eV_per_atom": -1.485, "structure_is_from": "OQMD"}, {"formula": "Cs2S2O7", "space_group": "P-1", "share_of_atoms": 0.306, "formation_energy_eV_per_atom": -1.809, "structure_is_by_analogy": true}], "energy_above_that_mixture_meV_per_atom": -8}, "structure": {"cell": {"a": 10.253, "b": 5.247, "c": 9.277, "beta": 114.6}, "sites": [["Cs", "2a", 0, 0, 0], ["S", "4i", 0.405, 0, 0.261], ["I", "2c", 0, 0, 0.5], ["O", "4i", 0.2916, 0, 0.3137], ["O", "4i", 0.3647, 0, 0.0921], ["O", "8j", 0.0064, 0.2709, 0.33]], "relaxed_in": "r²SCAN", "before_relaxation": {"source": "a calculated one from the Alexandria database", "space_group": "C2/m", "cell": {"a": 10.736, "b": 5.28, "c": 9.573, "beta": 116.12}, "sites": [["Cs", "2a", 0, 0, 0], ["S", "4i", 0.4087, 0, 0.2593], ["I", "2c", 0, 0, 0.5], ["O", "4i", 0.2933, 0, 0.2987], ["O", "4i", 0.3777, 0, 0.0953], ["O", "8j", 0.007, 0.2702, 0.3339]]}}, "notes_on_the_results": {"notes": ["Through its 4 O, S shares corners with 2 I. Through its 4 O, I shares corners with 4 S. That count leaves out Cs.", "The relaxed crystal is itself among the listed phases, one from Alexandria.", "No moments survive from a start with parallel spins.", "The band gap is indirect, from a point near k = (0, 0.56, 0) to the zone-boundary point k = (0, 0, 0.5). The least direct gap lies at a point near k = (0, 0.5, 0). Here k is in the reciprocal axes of the conventional cell."]}, "run_times": {"relaxation_and_ground_state": ["The learned potential PET-MAD, first guess at the structure, which DFT may not use (12 atoms): 14 s on 4 vCPUs (AMD EPYC).", "r²SCAN single point, 3 runs (12 atoms): from 9 s (30 k-points) to 16 s (192 k-points) on 4 vCPUs (AMD EPYC), summing to 40 s.", "r²SCAN relaxation (12 atoms, 60 k-points, 11 steps): 23 s on 16 vCPUs (Intel Xeon).", "r²SCAN single point with band energies (12 atoms, 60 k-points, bands at 99 k-points): 11 s on 16 vCPUs (AMD EPYC).", "r²SCAN single point with band energies (12 atoms, 60 k-points, bands at 47 k-points): 12 s on 4 vCPUs (AMD EPYC).", "r²SCAN+SOC single point with band energies (12 atoms, 30 k-points, bands at 13 k-points): 8 s on 16 vCPUs (AMD EPYC).", "Together these used 16 vCPU-minutes."]}}